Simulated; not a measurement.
{"formula": "Mg4TiIn5", "space_group": "P4/mmm", "property": "magnetocrystalline anisotropy and orbital moments", "method": {"name": "r²SCAN with spin–orbit coupling, in the projected form, by second variation, summed by tetrahedra", "program": "dft", "known_error": "On 20 ferromagnetic metals in our tests, given their measured structures and orders, it had the measured easy direction for 16 and the anisotropy constant within a factor of two for 10, but another order can reverse its sign. r²SCAN has no unique form for spins that can tilt. On 60 random magnets with small cells, in the DFT code but with smearing, older PAW data and coarser k-meshes, the spin–orbit part in its multicollinear form, which we trust less, differed from the projected form's by a median of 21%, and had the other sign for 6. In the projected form, second variation came within 10% of self-consistent runs for 56 of the 58 of those that had both."}, "notes": ["In the calculated order, spins are opposed in half of the Ti–Ti pairs at 3.15 Å and in all at 4.45 Å. The real crystal's pattern can be another.", "The anisotropy is for 0 K, and includes the dipolar energy. We haven't tested the orbital moments against measurements.", "The remaining notes are on the crystal's structure and ground state.", "r²SCAN can give a metal moments that are too large, or that the real one lacks, and can choose the wrong order."], "structure": {"cell": {"a": 3.146, "c": 22.079}, "sites": [["Mg", "2g", 0, 0, 0.1943], ["Mg", "2g", 0, 0, 0.3986], ["Ti", "1a", 0, 0, 0], ["In", "1d", 0.5, 0.5, 0.5], ["In", "2h", 0.5, 0.5, 0.0933], ["In", "2h", 0.5, 0.5, 0.2967]], "relaxed_in": "r²SCAN", "starting_structure": "a calculated one from the Alexandria database"}, "values": {"anisotropy_constant_MJ_per_m3": 0.056, "anisotropy_energy_meV_per_magnetic_atom": 0.076, "easy_axis": "b", "hard_axis": "a", "direction_is_clear_of_the_k_point_error": true, "orbital_moments_μB": {"spins along b": {"Ti": -0.04}, "spins along c": {"Ti": -0.022}}}, "ground_state": {"method": "r²SCAN", "program": "dft", "energy_above_hull_meV_per_atom": 39, "magnetic_order": "antiferromagnetic"}, "notes_on_the_results": {"notes": ["Spin–orbit coupling is added to the collinear state by second variation. In r²SCAN the spin moments within atomic spheres are Ti ±1.03 μB.", "The easiest direction is b. Spins along c cost 0.076 meV per magnetic atom more, and along a, the hardest, 0.084. The barrier between the first two is K = 0.056 MJ/m³, to within about 0.005 from the k-points and how they are summed. The order has less symmetry than the crystal, and this is for the domain whose spins are reversed by the shortest step along b and kept by that along a.", "In meV per magnetic atom, the energy along c less that along b is made of +0.083 from spin–orbit coupling in second variation with smearing, +0.002 from removing the smearing and −0.009 from the dipolar fields between the atoms (without a sample's shape). Half the change in each element's spin–orbit energy is Mg +0.001, Ti +0.008, In +0.072. That splits what two elements cause together equally between them, and would add up to the first part if second order were exact.", "Orbital moments are means over a site's atoms, projected on orthogonalised (Löwdin) atomic orbitals, in second variation, and positive where parallel to the atom's spin.", "The dipolar part is summed over the spin density of the run without spin–orbit coupling. It leaves out each atom's field on itself, taking an atom to be all the points that lie nearest to it. With touching spheres as the atoms, it would be −0.010 meV per magnetic atom, in place of −0.009.", "In its projected form, r²SCAN sees the spin density only along the direction that is being tested, so a tilt of the spins away from that direction has no exchange field.", "The finest k-mesh has 784 points. The directions' energies are summed on it by tetrahedra, which have no smearing but converge more slowly with the k-mesh. The density, the spin and orbital moments and the elements' shares have a Gaussian smearing of 0.1 eV. The PAW data and the cutoff, of 396 eV, are the defaults of the DFT code."]}, "run_times": {"this_property": ["r²SCAN single point (20 atoms, 98 k-points, spin-polarised): 31 s on 8 vCPUs (Intel Xeon).", "NumPy and SciPy, dipolar sum over the spin density: 11 s on 8 vCPUs (Intel Xeon).", "r²SCAN single point with force-theorem magnetic anisotropy, continued from the converged state, 2 runs (20 atoms, 98 k-points, spin-polarised): 2.6 min and 8.2 min (784-point k-mesh for the non-self-consistent bands) on 8 vCPUs (Intel Xeon).", "Together these used 92 vCPU-minutes."]}}